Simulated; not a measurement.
{"formula": "Na2SrVCl6", "space_group": "R3", "property": "refractive index and optical absorption", "method": {"name": "r²SCAN+U+rVV10 by independent particles, moved to HSE06's gap, without excitons, local fields, phonons or spin–orbit coupling", "program": "dft", "known_error": "We have no test on magnets, and in our tests on 54 other crystals with direct gaps over 1.2 eV, it missed the refractive index measured below the gap by 3% on average."}, "notes": ["In a magnet one shift for all transitions is crude, and those within an ion's own shell, which colour many such crystals, are missing.", "The onsets share the error of HSE06's gap. In our tests on 44 magnetic insulators of 3d metals, HSE06 missed the measured gap, mostly an edge of absorption, by 0.7 eV on average, and was usually too wide.", "Coordinates of k are in the reciprocal axes of the conventional cell.", "The remaining notes are on the crystal's structure and ground state.", "In our tests on five chlorides and bromides, the gap in r²SCAN with a U was up to 1.5 eV too narrow.", "r²SCAN+U+rVV10 can choose the wrong magnetic order, or give one to a crystal that really has none."], "caution": "The crystal's structure or ground state is in some doubt; see the notes after the results.", "structure": {"cell": {"a": 6.855, "c": 18.426}, "sites": [["Na", "3a", 0, 0, 0], ["Na", "3a", 0, 0, 0.4916], ["Sr", "3a", 0, 0, 0.1973], ["V", "3a", 0, 0, 0.6893], ["Cl", "9b", 0.0101, 0.3687, 0.4293], ["Cl", "9b", 0.0432, 0.662, 0.2712]], "relaxed_in": "r²SCAN+U+rVV10 (U = 1 eV on V)", "starting_structure": "a calculated one from the Alexandria database"}, "values": {"refractive_index_at_long_wavelengths": 1.66, "electronic_permittivity": 2.76, "refractive_index_at_589_nm": 1.68, "birefringence_at_long_wavelengths": 0.002, "birefringence_at_589_nm": 0.002, "abbe_number": 47, "onset_of_direct_absorption_at_1_per_μm_eV": 4.52, "onset_above_band_gap_eV": 0.08, "onset_of_direct_absorption_at_10_per_μm_eV": 6.93, "direct_absorption_at_589_nm_per_μm": 0, "efficiency_of_an_ideal_solar_cell_0.5_μm_thick_by_direct_absorption_percent": 0.0}, "ground_state": {"method": "r²SCAN+U+rVV10", "program": "dft", "energy_above_hull_meV_per_atom": 57, "magnetic_order": "ferromagnetic", "kind_of_order_is_decided_in_this_method": false}, "notes_on_the_results": {"notes": ["Every transition is moved up by 1.09 eV, which makes the least direct gap 4.44 eV, as in HSE06. That is also its band gap.", "The transition across r²SCAN+U+rVV10's least direct gap, at the zone-boundary point k = (0, 0.5, 1), is forbidden or nearly so: its Kane energy 2|p|²/m is under 0.01 eV. No transition at that point up to 3.0 eV higher has a mean Kane energy of 1 eV.", "The polarisations' onsets lie close together: their spread, from where one reaches 1 per μm to where all do, is 0.04 eV.", "Up to 11 eV, the mean ε₂, smoothed by 0.1 eV, has peaks of 0.28 at 6.4 eV, 3.7 at 8.5 eV and 3.5 at 10.0 eV.", "The remaining notes are on the crystal's structure and ground state.", "The magnetic order is undecided, since the lowest states are too close to rank with confidence.", "The gap depends on the order: in r²SCAN+U+rVV10 and on the same k-points, another state, with opposed spins and no net moment, has a gap that is 0.06 eV wider."]}, "run_times": {"this_property": ["HSE06 single point with band energies (10 atoms, 25 k-points, bands at 3 k-points, spin-polarised): 33 s on 16 vCPUs (Intel Xeon).", "r²SCAN+U+rVV10 single point with independent-particle optics (10 atoms, 200 k-points, 99 bands, k·p interpolation between the k-points, spin-polarised): 41 s on 16 vCPUs (Intel Xeon).", "r²SCAN+U+rVV10 single point with independent-particle optics (10 atoms, 200 k-points, 1 k-point for the optics, 31 empty bands, spin-polarised): 48 s on 16 vCPUs (Intel Xeon).", "Together these used 33 vCPU-minutes."]}}